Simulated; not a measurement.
{"formula": "EuYF5", "space_group": "C2/c", "property": "electric field gradients and quadrupole couplings", "method": {"name": "r²SCAN", "program": "dft", "known_error": "In our tests on 74 crystals, none a known magnet or with a U, 83 quadrupole couplings lay typically 10% from the measured ones, but small ones can be far off, and in four salts with nearly degenerate d orbitals Fe's Mössbauer splittings were mostly 1.6 to 3 times too large."}, "notes": ["The gradients are for atoms at rest. Vzz is the tensor's principal value of largest size. A coupling is the size of eQVzz/h, for the isotope's tabulated quadrupole moment Q (Stone, IAEA, INDC(NDS)-0833, 2021). A site's number counts its element's sites in the structure's order.", "Spin–orbit coupling is left out, which can move the gradients at and beside Eu. In our tests it moved some heavy elements' by next to nothing, and Bi's in Bi₂Se₃ by over half.", "We haven't compared a gradient at Eu with measurement, so the known error doesn't cover it.", "The gradients are those of the magnetic state, whose order, uneven filling of the orbitals or slight distortion can give a site a gradient or an asymmetry that the structure's symmetry forbids. Where it makes a site's atoms differ, the largest is given. An NQR line leaves out the hyperfine field of that order, which would split it.", "The remaining notes are on the crystal's structure and ground state.", "r²SCAN can make the volume of a compound of divalent Eu 5% too small.", "r²SCAN puts europium's filled 4f states too high, so the real gap may be much wider than r²SCAN's.", "r²SCAN can choose the wrong magnetic order, or give one to a crystal that really has none."], "caution": "Some of these results are doubtful; see the notes after them.", "values": {"sites": {"Eu": {"Vzz_1e21_V_per_m2": 8.75, "asymmetry": 0.38, "Vzz_axis": "at 59° to its shortest bond (to F)", "isotope": "151Eu", "quadrupole_coupling_size_MHz": 191, "highest_NQR_line_MHz": 55.8}, "Y": {"Vzz_1e21_V_per_m2": 5.43, "asymmetry": 0.32}, "F1": {"Vzz_1e21_V_per_m2": 3.4, "asymmetry": 0.82}, "F2": {"Vzz_1e21_V_per_m2": -1.48, "asymmetry": 0.4}, "F3": {"Vzz_1e21_V_per_m2": -3.42, "asymmetry": 0.37}}}, "structure": {"cell": {"a": 4.298, "b": 15.658, "c": 5.67, "beta": 93.07}, "sites": [["Eu", "4e", 0, 0.1759, 0.25], ["Y", "4e", 0, 0.4236, 0.25], ["F", "4e", 0, 0.8757, 0.25], ["F", "8f", 0.0094, 0.3102, 0.0008], ["F", "8f", 0.2346, 0.4617, 0.6027]], "relaxed_in": "r²SCAN", "starting_structure": "a guess, made by putting other elements into another crystal's structure, and relaxing or resizing it with learned potentials"}, "ground_state": {"method": "r²SCAN", "program": "dft", "energy_above_hull_meV_per_atom": 0, "magnetic_order": "ferromagnetic", "kind_of_order_is_decided_in_this_method": false}, "notes_on_the_results": {"notes": ["Where the asymmetry is near 1, Vzz's sign and axis say little.", "The remaining notes are on the crystal's structure and ground state.", "The magnetic order is undecided, since the lowest states are too close to rank with confidence.", "The gap depends on the order: in r²SCAN and on the same k-points, another state, with opposed spins and no net moment, has a gap that is 0.09 eV wider."]}, "run_times": {"this_property": ["r²SCAN single point with electric field gradients (14 atoms, 240 k-points, spin-polarised): 43 s on 16 vCPUs (Intel Xeon)."]}}